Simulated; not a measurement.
{"formula": "AgUI6", "space_group": "P-31m", "property": "band gap", "method": {"name": "HSE06, without phonons or spin–orbit coupling", "program": "dft", "known_error": "We have no test on such magnets, and in our tests on four magnetic dioxides of actinides HSE06 missed the measured gap by 0.3 eV on average."}, "notes": ["Whether the gap is direct is judged in the zone of the magnetic cell, which is twice as large as the crystal's primitive cell and folds its bands.", "Spin–orbit coupling, which is left out, splits a partly filled f shell, and may change this gap markedly.", "The remaining notes are on the crystal's structure and ground state.", "A partly filled 5f shell has several states in r²SCAN, and a calculation can end in one that is up to 0.1 eV per atom above the lowest, with another gap and another ranking of the magnetic orders.", "The ground state's moments on uranium are the spins alone, without the orbital moments that spin–orbit coupling brings. The real moments on uranium, and their order, may be quite different, or they may vanish.", "r²SCAN puts the filled 5f levels of uranium too high and the empty ones too low, so the real gap may be much wider than r²SCAN's, as it was by 1.5 to 2 eV in our tests of three dioxides.", "r²SCAN+rVV10 can choose the wrong magnetic order, or give one to a crystal that really has none."], "caution": "The crystal's structure or ground state is in some doubt; see the notes after the results.", "values": {"band_gap_eV": 1.47, "gap_type": "direct", "least_direct_gap_eV": 1.47, "band_gap_with_spin_orbit_eV": null}, "structure": {"cell": {"a": 7.266, "c": 6.989}, "sites": [["Ag", "1a", 0, 0, 0], ["U", "1b", 0, 0, 0.5], ["I", "6k", 0.33, 0, 0.2579]], "relaxed_in": "r²SCAN+rVV10", "starting_structure": "a calculated one, made by putting other elements into a structure from the Materials Project or the Crystallography Open Database and relaxing it with the learned potential PET-OMat"}, "ground_state": {"method": "r²SCAN+rVV10", "program": "dft", "energy_above_hull_meV_per_atom": 0, "band_gap_eV": 0.79, "band_gap_with_spin_orbit_eV": 0.75, "magnetic_order": "antiferromagnetic"}, "notes_on_the_results": {"notes": ["HSE06 with spin–orbit coupling isn't set up here for magnets. The change that the coupling makes in r²SCAN+rVV10 would leave a gap of 1.43 eV, but what it does to this partly filled shell there needn't hold in HSE06.", "The remaining notes are on the crystal's structure and ground state.", "The crystal's relaxation moved far from the starting structure.", "The crystal's relaxation began in space group C2 with 8 atoms in the primitive cell, and ended within 0.03 Å of the higher symmetry of space group P-31m.", "The ground state's band edges weren't searched for again with spin–orbit coupling, so its gap with that may be too wide."]}, "run_times": {"this_property": ["HSE06 single point with band energies, 2 runs (16 atoms, 12 k-points, bands at 7 k-points, spin-polarised): 24 to 60 min each on 32 vCPUs (Intel Xeon).", "PBEsol+U single point, 2 runs (16 atoms, 4 k-points, spin-polarised): 28 s to 6.3 min each on 4 vCPUs (Intel Xeon).", "PBEsol+U search for the lowest filling of the orbitals (16 atoms, 4 k-points, spin-polarised, light settings): 9.6 min on 4 vCPUs (Intel Xeon).", "Together these used 46 vCPU-hours."]}}